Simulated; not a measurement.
{"formula": "La4RhGa3", "space_group": "Pmm2", "property": "phonon-limited electrical resistivity", "method": {"name": "An attempt at harmonic phonons and their coupling to the electrons by linear response in r²SCAN, without spin–orbit coupling, and then at the Boltzmann equation, whose result our own script scales to the converged plasma energy", "program": "dft", "known_error": "In our tests it gave 0.35 to 1.6 times the measured resistivities of 37 compounds, and typically 0.85 times."}, "notes": ["The DFT code relaxed the crystal again in r²SCAN, where its volume is the same. Linear response gave its harmonic phonons and their coupling to the electrons, on a mesh that stands for a supercell 13 Å wide. The electrons' smearing of 0.4 eV, with which the phonons were calculated, can hide a weak charge-density wave. For the sums over the Fermi surface, the phonons and their coupling were interpolated onto a much denser mesh."], "caution": "Some of these results are doubtful; see the notes after them.", "structure": {"cell": {"a": 4.281, "b": 4.544, "c": 10.98}, "sites": [["La", "1a", 0, 0, 0], ["La", "1b", 0, 0.5, 0.475], ["La", "1c", 0.5, 0, 0.7003], ["La", "1d", 0.5, 0.5, 0.2038], ["Rh", "1a", 0, 0, 0.2531], ["Ga", "1b", 0, 0.5, 0.7742], ["Ga", "1c", 0.5, 0, 0.4006], ["Ga", "1d", 0.5, 0.5, 0.9136]], "relaxed_in": "r²SCAN", "starting_structure": "a calculated one from the Alexandria database"}, "values": {"resistivity_300K_microohm_cm": null}, "ground_state": {"method": "r²SCAN", "program": "dft", "energy_above_hull_meV_per_atom": 30, "magnetic_order": "ferromagnetic", "kind_of_order_is_decided_in_this_method": false}, "notes_on_the_results": {"notes": ["No value is given. The ground state has moments, which a run in PBEsol didn't keep, and this calculation is of the crystal without them.", "The run's numbers follow all the same. They may be far off.", "By the Boltzmann equation, phonons give a perfect crystal 190 μΩ cm at 300 K, as the inverse of its mean conductivity. It is 150 along a, 174 along b and 299 along c.", "Carriers, in r²SCAN: a plasma energy of 2.61 eV, 0.77 states per eV per atom at the Fermi level, and a root mean square speed of 0.30 × 10⁶ m/s. The plasma energy is a root mean square over directions. It is 2.95 along a, 2.76 along b and 2.01 along c. The density of states is averaged over much less than 0.1 eV, and a mean over that range differs from it.", "Scattering: λ = 1.06, and λ_tr = 1.10 with each collision counted by how much it turns the current. Half of λ_tr comes from phonons under 6.0 meV. The lifetime, by Drude's formula, is 3.77 fs.", "In μΩ cm, the resistivity is 1207 λ_tr over the square of the plasma energy in eV, times 0.99 for how fully 300 K excites the phonons, and times 0.99 for the rest: the current favours the states that scatter least, and the bands change within kT of the Fermi level. With only the temperature and the phonons' excitation changed, as in Ziman's formula, it rises by 0.339% per K at 300 K, and falls to 43.5 μΩ cm at 77 K, where that formula errs high. Half of the resistivity at 77 K comes from phonons under 5.5 meV.", "The mean free path, weighted by the current, is 1.42 nm. That is so short that a real crystal's resistivity would begin to saturate, below this value. A square wire 8 nm wide along a, the best of three directions at right angles, would have 166 μΩ cm, if its walls scatter every electron diffusely. Wires in other directions may differ: in our two tests on cubic metals, they gave up to 7% more in NiAl, and about twice as much in ReO₃.", "By Drude's formula, the resistivity is scaled from the plasma energy on the Fermi surface's mesh to the converged one. The mean free path isn't scaled, and its change with the mesh isn't given. With an eighth of the points on the mesh for the Fermi surface, the resistivity comes out 2% lower, and the wire's differs by 2%. The full mesh's density of states is within 3% of the converged one. The phonons' own mesh wasn't refined. At q = (0, 0, 0.5), q = (0, 0.5, 0.5), q = (0.5, 0, 0.5) and q = (0.5, 0.5, 0.5) in the reciprocal axes of the cell that is given, where a distortion would double the primitive cell, the phonons are merely interpolated, so an instability there could be missed.", "The remaining notes are on the crystal's structure and ground state.", "The magnetic order is undecided, since the lowest states are too close to rank with confidence. DFT often gives a metal weak moments that the real one lacks, so this one's may not be real."]}, "run_times": {"this_property": ["r²SCAN single point, 2 runs (8 atoms): 8 s (48 k-points) and 37 s (432 k-points) on 4 vCPUs (Intel Xeon).", "r²SCAN relaxation (8 atoms, 192 k-points, 5 steps): 13 s on 16 vCPUs (AMD EPYC).", "r²SCAN DFPT electron–phonon coupling with its ground state, Boltzmann resistivity and Eliashberg equations (8 atoms, 216 k-points, 8-point q-mesh, 4,096-point fine k- and q-mesh): 64 min on 60 vCPUs (Intel Xeon).", "Together these used 64 vCPU-hours."]}}